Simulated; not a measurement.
{"formula": "LiTl2NpCl6", "space_group": "P2_1/c", "property": "magnetic ground state among collinear orders", "method": {"name": "r²SCAN+U (U = 1 eV on Np)", "program": "dft", "known_error": "Our tests don't give its error for the magnetic order of a compound of Np or Pu, and it can choose the wrong order, or give one to a crystal that really has none."}, "notes": ["The moments are spins alone, and a site's is that within a sphere whose radius is about 0.4 of its atom's shortest bond.", "The values with spin–orbit coupling rest on a further run, with no atom moved and the spins started along c. All the others leave it out. A small change in an actinide's spin doesn't show that the coupling matters little.", "The moments on neptunium are the spins alone, without the orbital moment, which opposes the spin and is usually as large or larger. The real moments on neptunium, and their order, may be quite different, or they may vanish.", "With spin–orbit coupling a gap in r²SCAN+U is usually too narrow, so it needn't be nearer the real one than the gap without."], "caution": "Some of these results are doubtful; see the notes after them.", "structure": {"cell": {"a": 7.21, "b": 7.534, "c": 12.608, "beta": 124.51}, "sites": [["Li", "2a", 0, 0, 0], ["Tl", "4e", 0.2341, 0.0612, 0.7512], ["Np", "2d", 0.5, 0, 0.5], ["Cl", "4e", 0.1533, 0.2107, 0.4577], ["Cl", "4e", 0.2577, 0.6972, 0.4639], ["Cl", "4e", 0.3195, 0.0183, 0.2414]], "relaxed_in": "r²SCAN+U (U = 1 eV on Np)", "starting_structure": "a calculated one from the Alexandria database"}, "values": {"magnetic_order": "ferromagnetic", "kind_of_order_is_decided_in_this_method": false, "net_moment_μB_per_formula_unit": 4.0, "magnetisation_T": 0.17, "site_moments_μB": {"Np": 3.69}, "with_spin_orbit": {"sizes_of_spin_moments_μB": {"Np": 3.57}, "net_spin_moment_μB_per_formula_unit": 3.88}, "without_it_on_the_same_k_points": {"sizes_of_spin_moments_μB": {"Np": 3.69}, "net_spin_moment_μB_per_formula_unit": 4.0}, "list_of_orders": [{"order": "parallel spins", "energy_meV_per_magnetic_atom": 0}, {"order": "spins opposed in all of the Np–Np pairs at 7.21 Å and none at 7.34 Å", "energy_meV_per_magnetic_atom": 0.1}, {"order": "spins opposed in all of the Np–Np pairs at 7.21 Å and all at 7.34 Å", "energy_meV_per_magnetic_atom": 0.1}, {"order": "spins opposed in none of the Np–Np pairs at 7.21 Å and half at 7.34 Å", "energy_meV_per_magnetic_atom": 0.1}]}, "ground_state": {"method": "r²SCAN+U", "program": "dft", "energy_above_hull_meV_per_atom": 39}, "notes_on_the_results": {"notes": ["By their coarse meshes of k-points, the list's energies can be several meV off.", "The magnetic order is undecided, since the lowest states are too close to rank with confidence. One of them has opposed spins and no net moment, and the values are for another. The spins lie 7.2 Å or more apart and hardly couple, so they would be paramagnetic at all but the lowest temperatures.", "This is the lowest state found from six collinear starts. The list's distances and energies, per Np, are from rougher runs with fewer k-points, on the structure relaxed from parallel spins. The gap depends on the order: in r²SCAN+U and on the same k-points, another state, with opposed spins and no net moment, has a gap that is 0.05 eV wider. The list leaves out further states, from +0.1 up.", "The electrons with a U may settle in several states, and this is the lowest that a search found in this cell."]}}